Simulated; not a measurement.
{"formula": "Y2Ag3Al5", "space_group": "Ibam", "property": "electric field gradients and quadrupole couplings", "method": {"name": "r²SCAN", "program": "dft", "known_error": "In our tests on 74 crystals, 83 quadrupole couplings of various elements lay typically 10% from the measured ones, and within 25% four times in five, though small ones can be far off."}, "notes": ["The gradients are for atoms at rest. Vzz is the tensor's principal value of largest size. A coupling is the size of eQVzz/h, for the isotope's tabulated quadrupole moment Q (Stone, IAEA, INDC(NDS)-0833, 2021). A site's number counts its element's sites in the structure's order."], "caution": "Some of these results are doubtful; see the notes after them.", "values": {"sites": {"Y": {"Vzz_1e21_V_per_m2": 4.15, "asymmetry": 0.18}, "Ag1": {"Vzz_1e21_V_per_m2": -2.43, "asymmetry": 0.27}, "Ag2": {"Vzz_1e21_V_per_m2": 2.14, "asymmetry": 0.12}, "Al1": {"Vzz_1e21_V_per_m2": -0.63, "asymmetry": 0.23, "Vzz_axis": "along a", "isotope": "27Al", "quadrupole_coupling_size_MHz": 2.22, "highest_NQR_line_MHz": 0.658}, "Al2": {"Vzz_1e21_V_per_m2": -1.08, "asymmetry": 0.14, "Vzz_axis": "at 54° to its shortest bond (to Ag)", "isotope": "27Al", "quadrupole_coupling_size_MHz": 3.83, "highest_NQR_line_MHz": 1.15}, "Al3": {"Vzz_1e21_V_per_m2": -0.47, "asymmetry": 0.42, "Vzz_axis": "at 36° to its shortest bond (to Ag)", "isotope": "27Al", "quadrupole_coupling_size_MHz": 1.67, "highest_NQR_line_MHz": 0.486}}}, "structure": {"cell": {"a": 10.918, "b": 11.973, "c": 6.02}, "sites": [["Y", "8j", 0.2426, 0.3709, 0], ["Ag", "4a", 0, 0, 0.25], ["Ag", "8j", 0.1297, 0.6286, 0], ["Al", "4b", 0.5, 0, 0.25], ["Al", "8g", 0, 0.2421, 0.25], ["Al", "8j", 0.145, 0.1161, 0]], "relaxed_in": "r²SCAN", "starting_structure": "a calculated one from the Alexandria database"}, "ground_state": {"method": "r²SCAN", "program": "dft", "energy_above_hull_meV_per_atom": 34, "magnetic_order": "none"}, "notes_on_the_results": {"notes": ["At Al1, a coarser mesh of k-points changes the gradient by 6%.", "By Löwdin's projections, Al1's p orbital along the axis of Vzz holds 0.93 electrons, and the two across it 0.80 each on average; Al2's p orbital along the axis of Vzz holds 0.91 electrons, and the two across it 0.77 each on average; Al3's p orbital along the axis of Vzz holds 0.91 electrons, and the two across it 0.84 each on average. These counts move charge from anions to cations, so they compare only between sites with like neighbours, and to about 0.03 electron. In our tests an imbalance of under 0.2 electron followed the gradient poorly.", "At Y, Ag1 and Ag2, a coarser mesh of k-points may change the gradient by up to a quarter, or by 0.04 × 10²¹ V/m² where it is small."]}, "run_times": {"this_property": ["r²SCAN single point with electric field gradients, 2 runs (20 atoms): 10 s (256 k-points) and 12 s (540 k-points) on 16 vCPUs (AMD EPYC).", "r²SCAN single point (20 atoms, 256 k-points): 17 s on 16 vCPUs (AMD EPYC).", "Together these used 10 vCPU-minutes."]}}